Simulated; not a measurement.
{"formula": "Tl3La(BO3)4", "space_group": "R32", "property": "spin–orbit splittings at the band edges", "method": {"name": "r²SCAN with spin–orbit coupling", "program": "dft", "known_error": "In our tests on 11 semiconductors with no atom heavier than tellurium, r²SCAN's split-off energies were typically 5% under the measured ones (in Carrier and Wei, arXiv:cond-mat/0403409), while its gaps are usually too narrow, and its spin splittings have had only one test against measurement (Sakano et al., arXiv:1205.3005)."}, "notes": ["The bands, and so the gap, were made self-consistent with spin–orbit coupling, with no atom moved.", "Coordinates of k are in the reciprocal axes of the conventional cell.", "The remaining notes are on the crystal's structure and ground state.", "The gap in r²SCAN is typically 20 to 30% too narrow, by our tests."], "values": {"r²SCAN_gap_without_the_coupling_eV": 2.03, "r²SCAN_gap_with_the_coupling_eV": 2.03, "valence_top_at": "zone-boundary point k = (0, 1, 0.5)", "conduction_bottom_at": "Γ", "valence_spin_splitting_meV": 0, "valence_spin_splitting_coefficient_α_eV_Å": "under 0.05", "conduction_spin_splitting_meV": 0, "conduction_spin_splitting_coefficient_α_eV_Å": "under 0.05"}, "structure": {"cell": {"a": 10.127, "c": 8.382}, "sites": [["Tl", "9d", 0.5351, 0, 0], ["La", "3a", 0, 0, 0], ["B", "3b", 0, 0, 0.5], ["B", "9e", 0.4595, 0, 0.5], ["O", "9e", 0.5951, 0, 0.5], ["O", "9e", 0.8645, 0, 0.5], ["O", "18f", 0.0061, 0.2004, 0.1734]], "relaxed_in": "r²SCAN", "starting_structure": "a calculated one from the Alexandria database"}, "ground_state": {"method": "r²SCAN", "program": "dft", "energy_above_hull_meV_per_atom": 33, "magnetic_order": "none"}, "notes_on_the_results": {"notes": ["Without the coupling, the valence edge at the zone-boundary point k = (0, 1, 0.5) has three levels within 213 meV. With it, the second pair of levels there lies 205 meV lower than the first, and the third 221 meV lower. The closest fit to one threefold level has a split-off energy of 23 meV. That doesn't count as a value, since unrelated levels can fit so small an energy by chance.", "Without the coupling, the conduction edge isn't a threefold level that lies clear of the other bands, so it gets no split-off energy.", "Spins at the valence edge: the band's two branches lie within 1 meV of each other. Near the zone-boundary point k = (0, 1, 0.5) they have no splitting that is linear in k, or one with a coefficient under 0.05 eV Å. The fit gives about 0.023, which is too small to be resolved here.", "Spins at the conduction edge: the band's two branches lie within 1 meV of each other. Near Γ they have no splitting that is linear in k, or one with a coefficient under 0.05 eV Å."]}, "run_times": {"this_property": ["r²SCAN+SOC single point with band energies (20 atoms, 54 k-points, with a search for the band edges over many further k-points): 61 s on 16 vCPUs (Intel Xeon)."]}}